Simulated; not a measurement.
{"formula": "Ba4O3", "space_group": "P-43m", "property": "effective masses", "method": {"name": "r²SCAN+rVV10 without spin–orbit coupling or phonons, as the bare bands' conductivity masses, averaged over each edge's carriers at 300 K", "program": "The DFT code and BoltzTraP2 26.3.1", "known_error": "In our tests against HSE06 with spin–orbit coupling, r²SCAN's mean masses were 8% off for the electrons of 12 semiconductors and 13% off for the holes of nine, which were mostly too light."}, "notes": ["The distance to the next band is the least at one k-point, among the states within 0.1 eV of the edge."], "caution": "The crystal's structure or ground state is in some doubt; see the notes after the results.", "values": {"electron_mass_mₑ": 0.37, "electron_density_of_states_mass_mₑ": 2.2, "effective_density_of_conduction_states_at_300_K_per_cm3": 8e+19, "conduction_bottom_at": "X", "distance_to_the_next_conduction_band_eV": 0.62, "hole_mass_mₑ": 0.54, "hole_density_of_states_mass_mₑ": 1.5, "effective_density_of_valence_states_at_300_K_per_cm3": 4.4e+19, "valence_top_at": "M", "distance_to_the_next_valence_band_eV": 2.95}, "structure": {"cell": {"a": 6.029}, "sites": [["Ba", "4e", 0.2673, 0.2673, 0.2673], ["O", "3c", 0, 0.5, 0.5]], "relaxed_in": "r²SCAN+rVV10", "starting_structure": "a calculated one from the Alexandria database"}, "ground_state": {"method": "r²SCAN+rVV10", "program": "dft", "energy_above_hull_meV_per_atom": 123, "magnetic_order": "none"}, "notes_on_the_results": {"notes": ["The remaining notes are on the crystal's structure and ground state.", "Another structure of this formula, one from Alexandria in space group R-3m, lies 79 meV per atom below the crystal.", "In r²SCAN+rVV10, a gap as narrow as this crystal's is often half the real one, or less."]}, "run_times": {"this_property": ["r²SCAN+rVV10 single point with band energies, 2 runs (7 atoms, 5×5×5 k-mesh): 11 s (bands at 19 k-points) and 18 s (bands at 78 k-points) on 4 vCPUs (AMD EPYC).", "r²SCAN+rVV10 single point with band energies, 4 runs (7 atoms, 5×5×5 k-mesh): from 10 s (bands at 137 k-points) to 12 s (bands at 320 k-points) on 16 vCPUs (AMD EPYC), summing to 44 s.", "BoltzTraP2, band interpolation and Boltzmann transport (7 atoms, 2 bands, 457 irreducible k-points): 10 s on 4 vCPUs (AMD EPYC).", "Together these used 14 vCPU-minutes."]}}